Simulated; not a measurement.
{"formula": "La2Pt3CuSb4", "space_group": "P-4m2", "property": "vacancy", "of": {"defect": "La vacancy", "charge": 0}, "method": {"name": "r²SCAN supercell, relaxed in a fixed cell", "program": "dft", "known_error": "In 25 pure metals the vacancy's energy was 0.3 eV from the measured one on average and up to 1.1 eV off; no alloy or metallic compound was checked, and of magnetic compounds only two oxides, whose O vacancies were 0.3 and 0.9 eV too high."}, "notes": ["The values leave out spin–orbit coupling."], "structure": {"cell": {"a": 4.673, "c": 10.437}, "sites": [["La", "2g", 0, 0.5, 0.2377], ["Pt", "1a", 0, 0, 0], ["Pt", "2g", 0, 0.5, 0.6242], ["Cu", "1b", 0.5, 0.5, 0], ["Sb", "1c", 0.5, 0.5, 0.5], ["Sb", "1d", 0, 0, 0.5], ["Sb", "2g", 0, 0.5, 0.8752]], "relaxed_in": "r²SCAN", "starting_structure": "a calculated one from the Alexandria database"}, "values": {"formation_energy_with_its_atom_put_in_its_element_eV": null, "element_as": null, "change_of_net_moment_muB": null}, "ground_state": {"method": "r²SCAN", "program": "dft", "energy_above_hull_meV_per_atom": 66, "magnetic_order": "none"}, "notes_on_the_results": {"notes": ["Its energy isn't settled. The crystal itself has a lower form, into which the defect lets it relax. With the atom put back, the supercell of 50 atoms relaxes to 15 meV per atom under the crystal, or 0.74 eV in all. There Cu has moved furthest, by 0.37 Å, and to within 0.1 Å the space group is Pm. In a supercell of 50 atoms that repeats every 10.4 Å, the calculation gave 4.11 eV for the vacancy, against double hcp La (space group P6_3/mmc). The vacancy is set against the supercell relaxed without it, which lies 0.74 eV under the undistorted crystal. A lone vacancy's energy in this crystal may be very different, so nothing here counts as a value. A learned potential (PET-OMat) finds the crystal itself ready to distort, as DFT does, so DFT started from the undistorted crystal. Other minima weren't looked for, and one may be lower."]}, "run_times": {"this_property": ["The learned potential PET-OMat, relaxations of a supercell with a vacancy (49 atoms, 1 defect position): 32 s on 16 vCPUs (AMD EPYC).", "r²SCAN relaxation in a fixed cell, 2 runs (18 k-points): 65 s (50 atoms, 6 steps) and 3.9 min (49 atoms, 8 steps) on 16 vCPUs.", "r²SCAN single point, 4 runs: from 3.1 min (49 atoms, 18 k-points, spin-polarised) to 8.9 min (50 atoms, 144 k-points) on 16 vCPUs, summing to 20 min.", "r²SCAN single point, 2 runs (10 atoms): 58 s (90 k-points) and 5.6 min (720 k-points) on 4 vCPUs (Intel Xeon).", "Together these used 7.3 vCPU-hours.", "Its runs, timed or not, include those on the perfect crystal, but not any shared ones behind its element's energy."]}}